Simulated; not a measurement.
{"material": "amorphous Hf₀.₇Lu₀.₃O₁.₈₅ on monolayer MoSe₂", "family": "amorphous insulators on monolayer channels", "design": {"channel": "MoSe2", "host": "Hf", "guest": "Lu", "share": 0.3, "nitrogen": 0}, "what": "one periodic stack of amorphous Hf₀.₇Lu₀.₃O₁.₈₅ and monolayer MoSe₂, with two interfaces", "formula": "Hf28Lu12Mo12H8O78Se24", "method": "A stack is periodic, with one perfect trigonal prismatic sheet of 12 formula units between the two faces of a film of the insulator. The film was melted and quenched alone by the learned potential PET-MAD, with every mass set to 25 u, and four hydrogens on each face, which extra anions balance (two H₂O in an oxide). Restraints kept it within 21 Å, the anions apart, and each hydrogen on an anion near its face. That potential, with D3's dispersion, laid the sheet on the film and set the stack's height. Then r²SCAN+rVV10 relaxed its atoms for up to about eight steps at Γ, and r²SCAN at one other k-point lined up the sheet and the film's middle by the potentials at their atoms. The insulator's edges are medians over 6 cells of the glass alone, which PET-MAD quenched and r²SCAN relaxed. They are from PBE0 with 1/ε∞ of exact exchange, in one snapshot of PET-MAD's zero-point and 300 K vibrations. The sheet is cut from the 2H crystal, as r²SCAN+rVV10 relaxes that. Its edges are the free sheet's in HSE06, each moved as spin–orbit coupling moves r²SCAN's. The code is our DFT code, but for the crystal, the spin–orbit shifts and the glass's ε∞, which are VASP's.", "check_against_measurements": {"summary": "This method failed its check, against 20 barriers for holes by photoemission on MoS₂ and WS₂ of one or more layers. A change of insulator was 1.31 eV off (root mean square), where 0.5 was allowed and predicting no change gives 1.28. The values were 1.0 eV off, and the worst, one each of TiO₂ and ZnO, 2.5 eV. Three changes of channel on silica were 0.95 eV off, against 0.57. Six conduction edges by internal photoemission were from 0.4 eV too low to 1.4 eV too high. These figures are from before hydrogen was tethered to the anions in the melt. The channel's gap, which the barrier for electrons subtracts, is unchecked, as are the density, the permittivity and the bonds.", "properties": {}}, "caveats": ["The barriers rest on the dipoles of the film's faces, which the potential and the assumed amount of hydrogen set, and the standard errors leave that out. The potential feels no long-range field, and nothing keeps a film unpolarised. So a stack's barriers are for the film's middle, between faces whose own can differ by 2 eV. An insulator that is grown on a sheet may meet it quite differently, and its screening of the sheet's gap isn't included.", "A stack has a gap if r²SCAN gives it over 0.3 eV at its one k-point. The others are averaged in, and the mean is unsound if they are the majority.", "By our own rule, a cell is partly crystallised if its cations' strongest Bragg peak is over half a perfect crystal's. Glassy ones have 0.15 to 0.4 of it, and some lie between.", "The hybrid's gaps of these glasses can miss those of real films by about 2 eV either way. Silica's is 9.9 eV against a measured 8.9 (Afanas'ev and Stesmans, 2000).", "The quick quench leaves defects in some films, such as molecules of water, or silicon with under four anions."], "this_stack": {"electron_barrier_ev": 2.093, "hole_barrier_ev": 2.209, "r2scan_gap_at_one_k_point_ev": 1.989}, "mean_of_all_stacks": {"electron_barrier_ev": 2.2, "hole_barrier_ev": 2.101, "percent_with_a_gap": 100.0}, "partly_crystallised": false, "strongest_bragg_peak_of_the_cations": 0.379, "closest_pair_across_without_hydrogen": {"atoms": "Se–O", "angstrom": 2.98}, "hydrogens_on_no_anion": 0, "oxygens_with_two_or_more_hydrogens": 1, "quench_ps": 13.8, "structure_from_learned_potential": {"lattice_angstrom": [[11.46, 0.0, 0.0], [-5.73, 9.924, 0.0], [0.0, 0.0, 22.625]], "sites_fractional": [["Mo", 0.1702, 0.6439, 0.0587], ["Se", 0.8391, 0.3114, 0.9863], ["Se", 0.8365, 0.3112, 0.1331], ["Mo", 0.3383, 0.979, 0.0584], ["Se", 0.0029, 0.6439, 0.9859], ["Se", 0.0052, 0.6459, 0.1322], ["Mo", 0.1714, 0.1455, 0.0612], ["Se", 0.8378, 0.8121, 0.985], ["Se", 0.8385, 0.8115, 0.1317], ["Mo", 0.3368, 0.4788, 0.0602], ["Se", 0.0054, 0.1449, 0.9882], ["Se", 0.0025, 0.1436, 0.1334], ["Mo", 0.5052, 0.8124, 0.0576], ["Se", 0.1699, 0.4761, 0.9867], ["Se", 0.171, 0.48, 0.1332], ["Mo", 0.5048, 0.3114, 0.06], ["Se", 0.1712, 0.9812, 0.9863], ["Se", 0.172, 0.9771, 0.1325], ["Mo", 0.6725, 0.6462, 0.0585], ["Se", 0.3368, 0.3126, 0.9885], ["Se", 0.3398, 0.3133, 0.1342], ["Mo", 0.8367, 0.9773, 0.0591], ["Se", 0.5036, 0.6437, 0.9856], ["Se", 0.5061, 0.647, 0.1302], ["Mo", 0.6721, 0.1446, 0.0591], ["Se", 0.3358, 0.8102, 0.9847], ["Se", 0.3388, 0.812, 0.1309], ["Mo", 0.8387, 0.4778, 0.0595], ["Se", 0.5061, 0.1464, 0.9863], ["Se", 0.5053, 0.1438, 0.1318], ["Mo", 0.0043, 0.8119, 0.0586], ["Se", 0.6712, 0.4775, 0.9872], ["Se", 0.6728, 0.4794, 0.1316], ["Mo", 0.0042, 0.3116, 0.0605], ["Se", 0.6719, 0.9789, 0.9851], ["Se", 0.6696, 0.9769, 0.132], ["O", 0.9967, 0.3727, 0.6177], ["O", 0.3463, 0.1935, 0.5422], ["O", 0.7758, 0.3831, 0.6894], ["Lu", 0.4632, 0.3364, 0.2891], ["O", 0.4143, 0.9792, 0.8521], ["Hf", 0.3942, 0.6007, 0.7891], ["O", 0.1181, 0.222, 0.5538], ["Hf", 0.414, 0.598, 0.341], ["Lu", 0.2308, 0.5523, 0.453], ["O", 0.302, 0.3759, 0.7828], ["O", 0.7987, 0.8653, 0.7357], ["Hf", 0.0516, 0.9387, 0.4047], ["O", 0.5046, 0.7693, 0.3947], ["O", 0.5171, 0.5622, 0.8378], ["O", 0.0351, 0.1935, 0.341], ["Hf", 0.1961, 0.8102, 0.6719], ["Lu", 0.6113, 0.8515, 0.6743], ["Hf", 0.7772, 0.614, 0.3205], ["Hf", 0.7594, 0.9503, 0.5435], ["Hf", 0.9996, 0.1965, 0.6308], ["O", 0.4275, 0.3011, 0.3863], ["O", 0.9153, 0.9952, 0.4456], ["Hf", 0.5311, 0.1603, 0.703], ["Hf", 0.8059, 0.4234, 0.4528], ["O", 0.229, 0.5299, 0.7278], ["Hf", 0.3188, 0.3669, 0.5725], ["O", 0.3123, 0.7591, 0.4795], ["O", 0.3601, 0.4756, 0.4222], ["Hf", 0.8889, 0.4833, 0.619], ["O", 0.4568, 0.7998, 0.8073], ["O", 0.588, 0.898, 0.5835], ["O", 0.0906, 0.6156, 0.6391], ["O", 0.8901, 0.8419, 0.839], ["O", 0.7686, 0.9845, 0.3511], ["O", 0.9434, 0.4112, 0.795], ["O", 0.8765, 0.632, 0.7796], ["O", 0.8329, 0.2679, 0.4341], ["O", 0.5738, 0.1687, 0.6178], ["O", 0.1403, 0.8242, 0.3759], ["O", 0.2346, 0.5975, 0.3557], ["Hf", 0.8824, 0.1328, 0.4051], ["O", 0.5854, 0.0065, 0.7174], ["Hf", 0.9089, 0.8862, 0.6622], ["O", 0.2448, 0.8248, 0.2694], ["O", 0.2046, 0.3404, 0.6505], ["O", 0.0909, 0.3155, 0.4364], ["O", 0.8719, 0.1463, 0.5487], ["Hf", 0.2659, 0.7688, 0.8395], ["O", 0.6172, 0.4823, 0.7426], ["O", 0.6362, 0.2125, 0.7846], ["O", 0.1937, 0.1292, 0.4452], ["O", 0.7025, 0.5094, 0.609], ["O", 0.4652, 0.0299, 0.503], ["O", 0.05, 0.2368, 0.8496], ["O", 0.7528, 0.5687, 0.4789], ["Hf", 0.0367, 0.8248, 0.7957], ["Lu", 0.3954, 0.1438, 0.4532], ["Hf", 0.5894, 0.0153, 0.8058], ["O", 0.2162, 0.8873, 0.5851], ["O", 0.4863, 0.6945, 0.2659], ["Lu", 0.2207, 0.1961, 0.7176], ["O", 0.1024, 0.0216, 0.7735], ["O", 0.0864, 0.8821, 0.4819], ["O", 0.6981, 0.7666, 0.4955], ["O", 0.5926, 0.3106, 0.4696], ["O", 0.2175, 0.4892, 0.545], ["Hf", 0.4685, 0.364, 0.8099], ["O", 0.4208, 0.1467, 0.2652], ["Hf", 0.3063, 0.9963, 0.3138], ["Hf", 0.0944, 0.3818, 0.7857], ["O", 0.2275, 0.5721, 0.8395], ["Hf", 0.2243, 0.2809, 0.3877], ["O", 0.4183, 0.5568, 0.6213], ["Lu", 0.923, 0.033, 0.8035], ["Lu", 0.7168, 0.6821, 0.7955], ["O", 0.4147, 0.2259, 0.7439], ["O", 0.4423, 0.3434, 0.6353], ["Lu", 0.5683, 0.3169, 0.5651], ["Lu", 0.9941, 0.3392, 0.5179], ["O", 0.7253, 0.4647, 0.3795], ["Hf", 0.4788, 0.9107, 0.4418], ["O", 0.6059, 0.6199, 0.3733], ["Lu", 0.1209, 0.7377, 0.5168], ["O", 0.4215, 0.0104, 0.3852], ["O", 0.8672, 0.7934, 0.3749], ["O", 0.9085, 0.888, 0.5674], ["O", 0.8235, 0.0088, 0.6424], ["O", 0.3933, 0.2133, 0.8687], ["O", 0.1251, 0.8043, 0.8678], ["Hf", 0.5593, 0.4705, 0.438], ["Hf", 0.1281, 0.6853, 0.3237], ["O", 0.5399, 0.6635, 0.7259], ["O", 0.9409, 0.6597, 0.5694], ["Hf", 0.2327, 0.547, 0.6386], ["O", 0.0844, 0.0656, 0.6456], ["Hf", 0.5653, 0.5355, 0.6634], ["Lu", 0.4399, 0.9622, 0.5917], ["O", 0.1803, 0.0624, 0.3375], ["O", 0.3482, 0.7595, 0.647], ["O", 0.7469, 0.0251, 0.8357], ["O", 0.7101, 0.7294, 0.631], ["O", 0.6686, 0.4388, 0.8465], ["O", 0.021, 0.2146, 0.7314], ["O", 0.0219, 0.8105, 0.6939], ["Lu", 0.1344, 0.0395, 0.5477], ["Hf", 0.7123, 0.8264, 0.4086], ["O", 0.6373, 0.5021, 0.2651], ["Hf", 0.7867, 0.4272, 0.7746], ["O", 0.8132, 0.3817, 0.5429], ["O", 0.9423, 0.6081, 0.298], ["O", 0.4934, 0.4595, 0.5207], ["O", 0.1964, 0.7815, 0.7624], ["O", 0.7542, 0.7784, 0.2704], ["O", 0.3211, 0.3998, 0.3107], ["O", 0.6807, 0.9769, 0.4604], ["O", 0.0237, 0.536, 0.4665], ["Hf", 0.78, 0.6781, 0.5513], ["O", 0.3577, 0.0001, 0.6809], ["H", 0.6589, 0.7443, 0.2598], ["H", 0.4604, 0.6767, 0.225], ["H", 0.0224, 0.1425, 0.3055], ["H", 0.7826, 0.8656, 0.2888], ["H", 0.0413, 0.2469, 0.8914], ["H", 0.6784, 0.4259, 0.888], ["H", 0.3176, 0.1891, 0.8942], ["H", 0.3948, 0.052, 0.8604]]}, "structure_after_r2scan": {"lattice_angstrom": [[11.46, 0.0, 0.0], [-5.73, 9.924, 0.0], [0.0, 0.0, 22.625]], "sites_fractional": [["Mo", 0.2298, 0.638, 0.0658], ["Se", 0.8983, 0.3049, 0.9924], ["Se", 0.8968, 0.3051, 0.1396], ["Mo", 0.3976, 0.9743, 0.0659], ["Se", 0.064, 0.6389, 0.9921], ["Se", 0.0642, 0.6387, 0.1394], ["Mo", 0.2311, 0.1397, 0.0679], ["Se", 0.8983, 0.8057, 0.9922], ["Se", 0.899, 0.8054, 0.1397], ["Mo", 0.3981, 0.4749, 0.0678], ["Se", 0.0654, 0.1386, 0.9936], ["Se", 0.0624, 0.1382, 0.1405], ["Mo", 0.5647, 0.8059, 0.0651], ["Se", 0.2316, 0.4716, 0.9929], ["Se", 0.2296, 0.4734, 0.1406], ["Mo", 0.5653, 0.306, 0.0679], ["Se", 0.231, 0.9752, 0.9929], ["Se", 0.2309, 0.9719, 0.1401], ["Mo", 0.732, 0.6396, 0.0662], ["Se", 0.3985, 0.3084, 0.996], ["Se", 0.3985, 0.3081, 0.1417], ["Mo", 0.8971, 0.9713, 0.0663], ["Se", 0.5641, 0.6382, 0.9925], ["Se", 0.5672, 0.6417, 0.1393], ["Mo", 0.7303, 0.1385, 0.0658], ["Se", 0.3959, 0.8058, 0.9919], ["Se", 0.3975, 0.8063, 0.138], ["Mo", 0.8986, 0.4721, 0.0658], ["Se", 0.5643, 0.1411, 0.9926], ["Se", 0.5648, 0.1381, 0.1403], ["Mo", 0.065, 0.8061, 0.0658], ["Se", 0.7305, 0.4714, 0.9936], ["Se", 0.7342, 0.4739, 0.14], ["Mo", 0.0646, 0.3057, 0.0667], ["Se", 0.7317, 0.9724, 0.992], ["Se", 0.7299, 0.9717, 0.1393], ["O", 0.9828, 0.377, 0.6152], ["O", 0.3307, 0.1963, 0.5392], ["O", 0.7743, 0.4022, 0.6889], ["Lu", 0.4478, 0.3342, 0.2862], ["O", 0.3979, 0.9781, 0.8541], ["Hf", 0.3739, 0.6019, 0.7863], ["O", 0.1016, 0.2235, 0.5515], ["Hf", 0.3993, 0.5984, 0.3382], ["Lu", 0.2218, 0.56, 0.4511], ["O", 0.2812, 0.3782, 0.7809], ["O", 0.7805, 0.8689, 0.733], ["Hf", 0.0372, 0.9378, 0.4017], ["O", 0.4856, 0.7669, 0.396], ["O", 0.4978, 0.566, 0.8355], ["O", 0.0198, 0.1903, 0.3385], ["Hf", 0.1772, 0.8107, 0.6697], ["Lu", 0.5911, 0.8513, 0.6718], ["Hf", 0.7627, 0.6151, 0.3175], ["Hf", 0.7435, 0.9536, 0.5414], ["Hf", 0.982, 0.1987, 0.6282], ["O", 0.4134, 0.3022, 0.3842], ["O", 0.9003, 0.9948, 0.4424], ["Hf", 0.507, 0.1575, 0.703], ["Hf", 0.7906, 0.4249, 0.4511], ["O", 0.2066, 0.5308, 0.7244], ["Hf", 0.3032, 0.3678, 0.5697], ["O", 0.2979, 0.7637, 0.4808], ["O", 0.3455, 0.4763, 0.4201], ["Hf", 0.8749, 0.4878, 0.6151], ["O", 0.4369, 0.801, 0.8046], ["O", 0.5706, 0.9003, 0.5808], ["O", 0.0824, 0.6253, 0.6261], ["O", 0.8716, 0.8476, 0.8373], ["O", 0.7525, 0.9843, 0.3486], ["O", 0.9242, 0.4127, 0.7954], ["O", 0.8555, 0.634, 0.782], ["O", 0.8203, 0.2718, 0.4315], ["O", 0.5565, 0.1703, 0.6189], ["O", 0.1248, 0.8225, 0.3706], ["O", 0.221, 0.5995, 0.3533], ["Hf", 0.8666, 0.1331, 0.403], ["O", 0.563, 0.0044, 0.716], ["Hf", 0.8905, 0.8867, 0.6595], ["O", 0.2372, 0.8237, 0.2668], ["O", 0.188, 0.3419, 0.6477], ["O", 0.0767, 0.3168, 0.4333], ["O", 0.8565, 0.1494, 0.5458], ["Hf", 0.2466, 0.77, 0.8366], ["O", 0.5994, 0.483, 0.7424], ["O", 0.6193, 0.2132, 0.7819], ["O", 0.177, 0.1288, 0.4429], ["O", 0.6819, 0.5081, 0.6067], ["O", 0.4537, 0.0359, 0.5022], ["O", 0.0286, 0.2383, 0.8488], ["O", 0.7374, 0.5717, 0.476], ["Hf", 0.0172, 0.8265, 0.7948], ["Lu", 0.3808, 0.1452, 0.4507], ["Hf", 0.5702, 0.0156, 0.8044], ["O", 0.1998, 0.8954, 0.584], ["O", 0.4683, 0.6973, 0.2636], ["Lu", 0.2044, 0.1992, 0.7141], ["O", 0.0853, 0.0244, 0.7712], ["O", 0.0721, 0.8804, 0.4787], ["O", 0.6795, 0.7693, 0.4932], ["O", 0.5781, 0.3134, 0.4672], ["O", 0.2068, 0.4894, 0.542], ["Hf", 0.4473, 0.3664, 0.8098], ["O", 0.4141, 0.1445, 0.2647], ["Hf", 0.2942, 0.994, 0.3119], ["Hf", 0.0748, 0.3836, 0.7835], ["O", 0.2079, 0.574, 0.837], ["Hf", 0.2086, 0.281, 0.3854], ["O", 0.4035, 0.5588, 0.6198], ["Lu", 0.9058, 0.0369, 0.8001], ["Lu", 0.6975, 0.688, 0.7933], ["O", 0.3948, 0.2272, 0.7447], ["O", 0.4231, 0.3421, 0.6347], ["Lu", 0.5532, 0.316, 0.5633], ["Lu", 0.9826, 0.3416, 0.5148], ["O", 0.7124, 0.468, 0.377], ["Hf", 0.4646, 0.9128, 0.4421], ["O", 0.5905, 0.6217, 0.3701], ["Lu", 0.1039, 0.7365, 0.5192], ["O", 0.4056, 0.0084, 0.3845], ["O", 0.852, 0.7934, 0.372], ["O", 0.8894, 0.8885, 0.5646], ["O", 0.8058, 0.0101, 0.6392], ["O", 0.3617, 0.2176, 0.8703], ["O", 0.1085, 0.8078, 0.8661], ["Hf", 0.5443, 0.4729, 0.4358], ["Hf", 0.1129, 0.6835, 0.3188], ["O", 0.5214, 0.6639, 0.7241], ["O", 0.919, 0.6634, 0.5679], ["Hf", 0.2191, 0.5497, 0.6351], ["O", 0.0663, 0.0659, 0.6431], ["Hf", 0.5478, 0.5342, 0.6624], ["Lu", 0.4233, 0.9649, 0.5904], ["O", 0.1705, 0.0636, 0.3355], ["O", 0.3341, 0.7638, 0.6467], ["O", 0.7278, 0.0258, 0.8335], ["O", 0.6927, 0.7294, 0.6302], ["O", 0.642, 0.4286, 0.8475], ["O", 0.0028, 0.2164, 0.729], ["O", 0.0009, 0.808, 0.6926], ["Lu", 0.1173, 0.0392, 0.5449], ["Hf", 0.697, 0.8276, 0.4062], ["O", 0.6211, 0.5019, 0.2624], ["Hf", 0.7683, 0.4299, 0.7743], ["O", 0.7935, 0.3819, 0.5412], ["O", 0.9278, 0.6123, 0.2925], ["O", 0.4809, 0.4636, 0.5191], ["O", 0.1761, 0.781, 0.7601], ["O", 0.7388, 0.7806, 0.2669], ["O", 0.3072, 0.401, 0.3087], ["O", 0.6683, 0.9819, 0.4578], ["O", 0.0106, 0.5369, 0.4675], ["Hf", 0.7568, 0.6773, 0.549], ["O", 0.3348, 0.0001, 0.6807], ["H", 0.6443, 0.7462, 0.2549], ["H", 0.4468, 0.7404, 0.2324], ["H", 0.0067, 0.1371, 0.3035], ["H", 0.7653, 0.8664, 0.2866], ["H", 0.9972, 0.2492, 0.8868], ["H", 0.6554, 0.4126, 0.8882], ["H", 0.265, 0.1706, 0.8745], ["H", 0.3778, 0.0496, 0.8639]]}, "definitions": "The barrier for holes is the channel's valence edge less the insulator's, and that for electrons is the insulator's conduction edge less the channel's. By our own rule, the glass's valence edge passes over one filled level for every 20 anions, which in oxides usually puts it 0.2 to 0.7 eV under the highest, and with nitrogen can put it further. Its conduction edge passes over up to as many empty levels that are spread over fewer than ten atoms.", "run_times": ["r²SCAN and HSE06 on the channel in our DFT code, 2 runs (3 to 12 atoms): 10 to 58 s each on 16 vCPUs (AMD EPYC).", "melt, quench and vibrations of the glass with PET-MAD, 6 runs (97 atoms): 1,562 to 2,015 s each on 4 vCPUs (AMD EPYC).", "r²SCAN relaxation of the glass in our DFT code, 6 runs (97 atoms): 125 to 621 s each on 16 vCPUs (AMD EPYC, Intel Xeon).", "levels of the glass in our DFT code, once with HSE06 and twice with dielectric-dependent PBE0, 6 runs (97 atoms): 399 to 731 s each on 16 vCPUs (AMD EPYC, Intel Xeon).", "melt and quench of the film with PET-MAD, 16 runs (126 atoms): 710 to 1,511 s each on 4 vCPUs (AMD EPYC, Intel Xeon).", "relaxation of the sheet on the film with PET-MAD and D3, 16 runs (162 atoms): 271 to 607 s each on 4 vCPUs (AMD EPYC, Intel Xeon).", "r²SCAN+rVV10 relaxation of the stack in our DFT code, 16 runs (162 atoms): 100 to 324 s each on 16 vCPUs (AMD EPYC, Intel Xeon)."]}